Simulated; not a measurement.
{"formula": "CsMnCrF6", "space_group": "P312", "property": "effective masses", "method": {"name": "r²SCAN+U without spin–orbit coupling or phonons, as the bare bands' conductivity masses, averaged over each edge's carriers at 300 K", "program": "The DFT code and BoltzTraP2 26.3.1"}, "notes": ["A carrier's mass is the harmonic mean over directions.", "The distance to the next band is the least at one k-point, among the states within 0.1 eV of the edge.", "A density-of-states mass is that of one band with both spins which would hold as many carriers.", "The moments are held in their order, which a real crystal may have lost at 300 K. Another order, even of nearly the same energy, can halve or double a heavy mass.", "Values are capped at 50 mₑ. A heavier mass is only rough, and the interpolation's noise can make it far too light.", "These masses can depend strongly on the U, and with the same U two codes differed by a quarter in one of our tests. Real carriers in such a crystal may hop as small polarons, which are left out.", "Coordinates of k are in the reciprocal axes of the conventional cell.", "The remaining notes are on the crystal's structure and ground state.", "In our tests on five chlorides and bromides, the gap in r²SCAN with a U was up to 1.5 eV too narrow. We have tested no fluoride, whose gap may be several eV too narrow.", "r²SCAN+U can choose the wrong magnetic order, or give one to a crystal that really has none."], "caution": "Some of these results are doubtful; see the notes after them.", "structure": {"cell": {"a": 5.457, "c": 6.464}, "sites": [["Cs", "1a", 0, 0, 0], ["Mn", "1d", "1/3", "2/3", 0.5], ["Cr", "1f", "2/3", "1/3", 0.5], ["F", "6l", 0.3927, 0.0281, 0.3324]], "relaxed_in": "r²SCAN+U (U = 1.7 eV on Mn and 1 eV on Cr)", "starting_structure": "a calculated one from the Alexandria database"}, "values": {"electron_mass_mₑ": 17, "electron_masses_by_direction_mₑ": {"in the ab plane": 13, "along c": 47}, "electron_density_of_states_mass_mₑ": 12, "effective_density_of_conduction_states_at_300_K_per_cm3": 1e+21, "conduction_bottom_at": "near k = (0.34, 0.33, 0.03)", "distance_to_the_next_conduction_band_of_its_spin_eV": 0.03, "distance_to_the_conduction_bottom_of_the_other_spin_eV": 0.93, "hole_mass_mₑ": "over 50", "hole_masses_by_direction_mₑ": {"in the ab plane": "over 50", "along c": "over 50"}, "hole_density_of_states_mass_mₑ": 25, "effective_density_of_valence_states_at_300_K_per_cm3": 3.2e+21, "valence_top_at": "near k = (0.34, 0.33, 0.03)", "distance_to_the_next_valence_band_of_its_spin_eV": 0.0, "distance_to_the_valence_top_of_the_other_spin_eV": 2.77}, "ground_state": {"method": "r²SCAN+U", "program": "dft", "energy_above_hull_meV_per_atom": 38, "magnetic_order": "ferromagnetic", "kind_of_order_is_decided_in_this_method": false}, "notes_on_the_results": {"notes": ["Holes, whose edge lies at a point near k = (0.34, 0.33, 0.03): 98 mₑ in the ab plane and 180 along c, with a harmonic mean of 120. Their density-of-states mass, that of one band with both spins which would hold as many carriers as all their valleys do, is 25.4 mₑ. At the edge's own wavevector, the next band of its spin lies 0.08 eV lower. Among the states within 0.1 eV of the edge, that vertical distance falls to zero. The other spin's edge lies about 2.77 eV lower.", "The remaining notes are on the crystal's structure and ground state.", "The crystal lies 38 meV per atom above another structure of this formula, one from the Materials Project in space group Imma.", "The magnetic order is undecided, since the lowest states are too close to rank with confidence."], "on_the_method": {"known_error": "We have no test on magnets or on bands as narrow as its electrons' and holes', whose masses depend strongly on the functional and the U, and whose real carriers often hop as small polarons."}}, "run_times": {"this_property": ["r²SCAN+U single point with band energies, 4 runs (9 atoms, 294 k-points, spin-polarised): from 15 s (bands at 41 k-points) to 37 s (bands at 320 k-points) on 16 vCPUs (Intel Xeon), summing to 1.7 min.", "r²SCAN+U single point with band energies (9 atoms, 294 k-points, bands at 2 k-points, spin-polarised): 35 s on 4 vCPUs (Intel Xeon).", "BoltzTraP2, band interpolation and Boltzmann transport (9 atoms, 4 bands, 68 irreducible k-points): 5 s on 4 vCPUs (AMD EPYC).", "Together these used 30 vCPU-minutes."]}}